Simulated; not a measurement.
{"formula": "RbLi2Br3", "space_group": "Immm", "property": "relaxed structure and formation energy", "method": {"name": "r²SCAN+rVV10", "program": "dft"}, "notes": ["A learned potential took the relaxation's first steps, and DFT finished it. No distortion of lower symmetry was looked for, except any that an order of spins or orbitals brings, so the crystal may be unstable against one.", "The hull is built from a list of measured and predicted phases of these elements, in the same method. Most of those were relaxed by a learned potential and then loosely by DFT, which in a few left the potential's cell as it was.", "A label such as Br1 counts that element's sites, in the structure's order.", "The formation energy is relative to bcc Rb, bcc Li and solid Br₂.", "Our list of phases has no other structure of this formula, so none was compared.", "The gap of a halide in r²SCAN+rVV10 is typically 25 to 35% too narrow, by our tests."], "values": {"formation_energy_eV_per_atom": -1.816, "energy_above_hull_meV_per_atom": 6, "cohesive_energy_eV_per_atom": 3.24, "band_gap_eV": 4.95, "gap_is_direct": true, "least_direct_gap_eV": 4.95, "density_g_per_cm3": 3.49, "volume_Å3_per_atom": 26.88, "magnetic_order": "none", "dimensions_of_bonding": 3, "is_polar": false, "nearest_neighbours_Å": {"Li–Br": 2.54, "Rb–Br": 3.5}, "neighbours": {"Rb": "8 Br (4 at 3.50 and 4 at 3.53 Å) [RbBr₈ cube]", "Li": "5 Br (1 at 2.54, 2 at 2.57 and 2 at 2.79 Å) [LiBr₅ trigonal bipyramid]", "Br1": "2 Li at 2.54 Å (180° apart) and 4 Rb at 3.53 Å", "Br2": "4 Li (2 at 2.57 and 2 at 2.79 Å) and 2 Rb at 3.50 Å"}, "shortest_distances_of_other_pairs_Å": {"Li–Li": 3.87}, "lowest_mixture_of_other_formulas": [{"formula": "LiBr", "space_group": "Fm-3m", "share_of_atoms": 0.5, "formation_energy_eV_per_atom": -1.736, "structure_is_from": "the Materials Project"}, {"formula": "Rb2LiBr3", "space_group": "Pnma", "share_of_atoms": 0.5, "formation_energy_eV_per_atom": -1.908, "structure_is_from": "Alexandria"}], "energy_above_that_mixture_meV_per_atom": 6}, "structure": {"cell": {"a": 4.346, "b": 5.566, "c": 13.336}, "sites": [["Rb", "2a", 0, 0, 0], ["Li", "4i", 0, 0, 0.3092], ["Br", "2c", 0.5, 0.5, 0], ["Br", "4j", 0.5, 0, 0.2057]], "relaxed_in": "r²SCAN+rVV10", "before_relaxation": {"source": "a calculated one, made by putting other elements into a structure from the Materials Project or the Crystallography Open Database and relaxing it with the learned potential PET-OMat", "space_group": "Immm", "cell": {"a": 4.479, "b": 5.584, "c": 13.654}, "sites": [["Rb", "2a", 0, 0, 0], ["Li", "4i", 0, 0, 0.3091], ["Br", "2c", 0.5, 0.5, 0], ["Br", "4j", 0.5, 0, 0.2082]]}}, "notes_on_the_results": {"notes": ["Through its 5 Br, Li shares edges with 4 Li, and corners with 5 Li (Li–Br–Li 115 to 180°). That count leaves out Rb.", "The relaxed crystal is itself among the listed phases, one built by analogy.", "No moments survive from a start with parallel spins.", "The band gap is direct, at Γ."], "on_the_method": {"known_error": "On compounds with a large volume per atom in our tests, it missed measured formation enthalpies by 0.06 eV per atom and volumes by 1.7% on average. Its competing phases and elements may have used any of our builds. Put on one zero, their energies agreed within 0.13 meV per atom in nine of ten, but about one magnetic run in fifty ended in another state."}}, "run_times": {"relaxation_and_ground_state": ["r²SCAN+rVV10 single point, 2 runs (6 atoms): 10 s (64 k-points, spin-polarised) and 10 s (240 k-points) on 4 vCPUs (Intel Xeon).", "r²SCAN+rVV10 relaxation (6 atoms, 64 k-points, 5 steps): 17 s on 4 vCPUs (Intel Xeon).", "r²SCAN+rVV10 single point with band energies, 2 runs (6 atoms, 64 k-points): 6 s (bands at 4 k-points) and 10 s (bands at 78 k-points) on 4 vCPUs (Intel Xeon).", "Together these used 3.5 vCPU-minutes."]}}